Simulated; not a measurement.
{"formula": "CdSO4·H2O", "space_group": "P2_1/c", "property": "point defect", "of": {"defect": "interstitial H"}, "method": {"name": "HSE06 supercell at one k-point, with the atoms held where r²SCAN left them after a search in PBEsol, and corrected for its size", "program": "VASP 6.6.1, with our DFT code for the band gap and the permittivities, and pydefect 0.10.1 for the correction", "known_error": "Hydrogen's levels were 0.09 eV from measured ones on average in eight semiconductors, though in wide gaps it came out deep where a shallow state is also seen."}, "notes": ["Only its likeliest places were calculated, so a lower one may have been missed. Only the nearest neighbours are listed, so longer bonds may be left out.", "The remaining notes are on the crystal's structure and ground state.", "The gap in r²SCAN is typically 20 to 30% too narrow, by our tests."], "caution": "Some of these results are doubtful; see the notes after them.", "values": {"host_band_gap_eV": 5.62, "stable_charges": [1, -1], "transition_levels": [{"charges": "+1/-1", "above_valence_band_eV": 4.23, "below_conduction_band_eV": 1.4}]}, "structure": {"cell": {"a": 7.646, "b": 7.438, "c": 8.168, "beta": 122.5}, "sites": [["Cd", "4e", 0.2162, 0.2389, 0.4547], ["H", "4e", 0.2071, 0.5199, 0.6908], ["H", "4e", 0.4267, 0.0696, 0.3003], ["S", "4e", 0.2562, 0.6185, 0.2425], ["O", "4e", 0.1135, 0.7356, 0.6148], ["O", "4e", 0.1328, -0.0001, 0.7885], ["O", "4e", 0.2771, 0.098, 0.235], ["O", "4e", 0.3302, 0.5142, 0.1349], ["O", "4e", 0.4351, 0.6979, 0.4161]], "relaxed_in": "r²SCAN", "starting_structure": "a calculated one from the Materials Project"}, "ground_state": {"method": "r²SCAN", "program": "our DFT code", "energy_above_hull_meV_per_atom": 0, "magnetic_order": "none"}, "notes_on_the_results": {"notes": ["Charges from +1 to −1 were calculated, in a supercell of 108 atoms whose images lie 10.6 Å apart. There, at one mean-value k-point, away from Γ, VASP relaxed about 16 defect structures with PBEsol, and then, with r²SCAN, the best at each charge that the defect held. A relaxation stops, often at its first step in the second functional, once it is predicted to gain under 4 meV more in the first or 8 meV in the second, and that gain is counted. One that runs out of steps may have up to 50 meV left. The size correction (after Kumagai and Oba) uses a static permittivity of 6.5 to 7.8 by axis.", "VASP then ran HSE06 on five of the defect's structures and on the perfect cell, with the atoms held. Those are the states that were stable in r²SCAN or might become so, and the hybrid hasn't tested any other charge. The valence-band top is the perfect cell's highest level, moved by r²SCAN's step from its k-point to the true top, and the gap of 5.6 eV is HSE06's by our DFT code.", "As the Fermi level rises through the gap, the defect's charge goes from +1 to −1. (+1/−1) lies 4.23 eV above the valence-band top and 1.40 eV below the conduction-band bottom. It takes more than one electron at once (negative U), and there the charge 0 lies 1.13 eV higher.", "Counting from the valence-band top, the study from r²SCAN's energies, in the same gap, has (+1/−1) at 4.09 eV.", "At a charge of +1, it has 1 O at 1.05 Å. At a charge of −1, it has 1 H at 0.76 Å, and one H atom has moved 1.6 Å towards it.", "HSE06 often makes so wide a gap too narrow, by a few tenths of an eV or, in the widest, by over 2 eV, so levels may lie further from one edge or both than is given, and one just inside the true gap may be missed.", "At −1 the search also started from H₂, which this H may form by taking one of the host's protons. Where that left a charge with several likely forms, r²SCAN relaxed each, and chose among them. At −1 the hybrid was also run on a form or spin that lay a little higher, and took the lower by its own energies. A lower form that none of the starts leads to isn't ruled out."]}, "run_times": {"this_property": ["Our DFT code, r²SCAN single point (36 atoms, 3×3×3 k-mesh): 8 s on 4 vCPUs (AMD EPYC).", "Our DFT code, HSE06 single point (36 atoms, 20 k-points): 95 s on 16 vCPUs (AMD EPYC).", "Our DFT code, r²SCAN single point with band energies (36 atoms, 48 k-points, bands at 4 k-points): 8 s on 16 vCPUs (AMD EPYC).", "Our DFT code, r²SCAN DFPT Γ-point phonons, permittivity and Born charges with their ground state (36 atoms, 3×3×3 k-mesh, further k-points of its own for the field's response): 82 s on 16 vCPUs (AMD EPYC).", "pydefect, finite-size charge corrections, 26 runs: 1 to 5 s each on 4 vCPUs, summing to 62 s.", "Its runs, timed or not, include those on the perfect crystal, and the semilocal search for the defect's structures."]}}